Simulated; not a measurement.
{"formula": "Zn2AsBr", "space_group": "I-42d", "property": "relaxed structure and formation energy", "method": {"name": "r²SCAN+rVV10", "program": "dft"}, "notes": ["A learned potential took the relaxation's first steps, and DFT finished it. No distortion of lower symmetry was looked for, except any that an order of spins or orbitals brings, so the crystal may be unstable against one.", "The hull is built from a list of measured and predicted phases of these elements, in the same method. Most of those were relaxed by a learned potential and then loosely by DFT, which in a few left the potential's cell as it was.", "The formation energy is relative to hcp Zn, grey As and solid Br₂.", "Our list of phases has no other structure of this formula, so none was compared.", "The gap in r²SCAN+rVV10 is typically 20 to 30% too narrow, by our tests."], "values": {"formation_energy_eV_per_atom": -0.487, "energy_above_hull_meV_per_atom": 17, "cohesive_energy_eV_per_atom": 2.46, "band_gap_eV": 1.7, "gap_is_direct": false, "least_direct_gap_eV": 1.78, "density_g_per_cm3": 4.85, "volume_Å3_per_atom": 24.45, "magnetic_order": "none", "dimensions_of_bonding": 3, "is_polar": false, "nearest_neighbours_Å": {"Zn–As": 2.35, "Zn–Br": 2.7}, "neighbours": {"Zn": "2 As at 2.35 Å (122° apart) and 2 Br at 2.70 Å [ZnAs₂Br₂ tetrahedron, angles 100 to 122°]", "As": "4 Zn at 2.35 Å", "Br": "4 Zn at 2.70 Å"}, "shortest_distances_of_other_pairs_Å": {"Zn–Zn": 3.67}, "lowest_mixture_of_other_formulas": [{"formula": "Zn3AsBr3", "space_group": "Pm", "share_of_atoms": 0.583, "formation_energy_eV_per_atom": -0.722, "structure_is_by_analogy": true}, {"formula": "Zn3As2", "space_group": "I4_1/acd", "share_of_atoms": 0.417, "formation_energy_eV_per_atom": -0.199, "structure_is_from": "the Materials Project"}], "energy_above_that_mixture_meV_per_atom": 17}, "structure": {"cell": {"a": 5.756, "c": 11.805}, "sites": [["Zn", "8d", 0.1973, 0.25, 0.125], ["As", "4a", 0, 0, 0], ["Br", "4b", 0, 0, 0.5]], "relaxed_in": "r²SCAN+rVV10", "before_relaxation": {"source": "a calculated one from the Alexandria database", "space_group": "I-42d", "cell": {"a": 5.885, "c": 12.053}, "sites": [["Zn", "8d", 0.194, 0.25, 0.125], ["As", "4a", 0, 0, 0], ["Br", "4b", 0, 0, 0.5]]}}, "notes_on_the_results": {"notes": ["Through its 2 As and 2 Br, Zn shares corners with 12 Zn (Zn–As/Br–Zn 102 to 114°).", "No moments survive from a start with parallel spins.", "The band gap is indirect, from a point near k = (0.29, 0.29, 0) to Γ. The least direct gap lies at Γ. Here k is in the reciprocal axes of the conventional cell."], "on_the_method": {"known_error": "On compounds with a large volume per atom in our tests, it missed measured formation enthalpies by 0.06 eV per atom and volumes by 1.7% on average. Its competing phases and elements may have used any of our builds. Put on one zero, their energies agreed within 0.13 meV per atom in nine of ten, but about one magnetic run in fifty ended in another state."}}, "run_times": {"relaxation_and_ground_state": ["The learned potential PET-MAD, first guess at the structure, which DFT may not use (8 atoms): 13 s on 4 vCPUs (AMD EPYC).", "r²SCAN+rVV10 single point, 2 runs (8 atoms): 12 s (200 k-points) and 15 s (75 k-points, spin-polarised) on 4 vCPUs (Intel Xeon).", "r²SCAN+rVV10 relaxation (8 atoms, 75 k-points, 5 steps): 19 s on 4 vCPUs (Intel Xeon).", "r²SCAN+rVV10 single point with band energies, 2 runs (8 atoms, 75 k-points): 11 s (bands at 10 k-points) and 21 s (bands at 50 k-points) on 4 vCPUs (Intel Xeon).", "Together these used 6.1 vCPU-minutes."]}}